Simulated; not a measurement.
{"formula": "Ni2Te3", "space_group": "R-3c", "property": "optical response and colour of a metal", "method": {"name": "r²SCAN", "program": "dft", "known_error": "In our tests on 21 metals, its reflectance near 633 nm missed the measured one by 4 percentage points in the median, but by 19 to 28 in copper, TiN and AuAl₂, and in an earlier test by 38 in VN."}, "notes": ["The spectrum is that of independent particles, without local fields or spin–orbit coupling. The free electrons' damping isn't calculated, but taken as 0.1 eV. The transitions between bands are smeared by 0.1 eV, and their lifetimes, which would smooth peaks and dips, are left out.", "A reflectance is a flat surface's at normal incidence, and the colour is that of its mirror reflection in daylight. They and ε are means over polarisations. The film is free-standing and has that mean ε, and the sunlight is AM1.5G. The sphere is far smaller than the wavelength, and a value for a range is a mean over photon energy.", "The lowest plasmon is taken as the first energy at which ε₁ rises through zero with an ε₂ under 2, or under 5 if that zero is sharp. The strongest peak of energy loss can lie far higher. Over 8 eV ε₁ often grazes zero, so the plasmon can be many eV wide, and another zero could have counted. Its energy hasn't been tested against measurement."], "structure": {"cell": {"a": 6.599, "c": 17.171}, "sites": [["Ni", "12c", 0, 0, 0.1522], ["Te", "18e", 0.3073, 0, 0.25]], "relaxed_in": "r²SCAN", "starting_structure": "a calculated one from the Open Quantum Materials Database"}, "values": {"unscreened_plasma_energy_of_free_electrons_eV": 4.1, "least_unscreened_plasma_energy_over_polarisations_eV": 3.91, "polarisation_of_plasmon_and_onset": "along c", "lowest_plasmon_eV": 18.25, "interband_onset_eV": null, "reflectance_percent": {"450 nm": 55, "550 nm": 61, "633 nm": 67, "650 nm": 67}, "permittivity_at_633_nm": {"ε1": -12, "ε2": 20}, "interband_ε2": {"0.5 eV": 91, "0.75 eV": 45, "1 eV": 31, "1.25 eV": 29, "1.5 eV": 25, "2 eV": 19, "3 eV": 10, "5 eV": 5.1}, "plasmonic_quality_−ε1/ε2_at_633_nm": 0.57, "colour_CIELAB": {"L*": 83, "a*": 2, "b*": 6, "C*": 6}, "sunlight_absorbed_by_an_opaque_piece_percent": 35, "daylight_through_a_10_nm_film_percent": 26, "width_of_hyperbolic_range_eV": 0.0, "absorption_of_a_small_sphere_in_water_um2_per_um3": {"400 to 700 nm": 19, "700 to 1350 nm": 4.8}, "mean_interband_ε2_from_800_to_2500_nm": 39}, "ground_state": {"method": "r²SCAN", "program": "dft", "energy_above_hull_meV_per_atom": 56, "magnetic_order": "none"}, "notes_on_the_results": {"notes": ["The free electrons' plasma energy is 4.10 eV (3.9 across c and 4.5 along c). The plasmon is given for light polarised along c, where the crystal conducts best. That polarisation's ε₁ first rises through zero at 7.31 eV, but with an ε₂ of 3.6 that is too damped to count as a plasmon. With such a loss a zero counts only if its width is under a fifth of its energy, and this one's width is 5.53 eV. The lowest zero that is sharp, or has little loss, is the plasmon at 18.25 eV.", "For light polarised along c, the ε₂ of the transitions between bands is already over 1 at 0.3 eV, the lowest energy that is looked at, so no onset is given. A clear window, in which it stays under 1 just above the plasmon, is looked for only where the plasmon lies under 5 eV.", "At 633 nm, depending on the polarisation, it reflects 65% across c and 70% along c, a contrast of 5 points.", "The absorption of a small sphere of it in water has no strong, clear peak between 0.5 and 5 eV, but rises to 77 μm² per μm³ by 5 eV. The sphere's plasmon needs ε₁ near −3.5 and a small ε₂.", "From 5.36 eV to 6.67 eV, ε₁ is negative for one polarisation and positive for another, and that is the widest of several such stretches. But to count as hyperbolic it has to be larger in size than ε₂ in both, and no such range is 0.05 eV wide. Within that stretch it comes nearest at 5.96 eV, where ε is 0.86 + 5.6i across c and −1.4 + 3.6i along c.", "The remaining notes are on the crystal's structure and ground state.", "Another structure of this formula, one built by analogy with a form of Pt₂Te₃, in space group R-3m, lies 22 meV per atom below the crystal."]}, "run_times": {"this_property": ["r²SCAN single point with independent-particle optics (10 atoms, 7×7×7 k-mesh, 167 bands, k·p interpolation between the k-points): 3.1 min on 4 vCPUs (Intel Xeon)."]}}